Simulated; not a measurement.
{"formula": "Na2BeSiO4", "space_group": "P2_1/c", "property": "point defect", "of": {"defect": "O vacancy", "site": ["O", "4e", 0.0605, 0.2354, 0.3756]}, "method": {"name": "DD-RSH-CAM supercell at one k-point, with the atoms held where r²SCAN left them after a search in PBEsol, and corrected for its size", "program": "VASP 6.6.1, with our DFT code for the band gap and the permittivities, and pydefect 0.10.1 for the correction", "known_error": "Seven anion vacancies' levels were 0.2 eV from measured ones on average."}, "notes": ["Only the nearest neighbours are listed, so longer bonds may be left out.", "The remaining notes are on the crystal's structure and ground state.", "The gap in r²SCAN is typically 20 to 30% too narrow, by our tests."], "caution": "Some of these results are doubtful; see the notes after them.", "structure": {"cell": {"a": 7.023, "b": 4.938, "c": 9.896, "beta": 90.03}, "sites": [["Na", "4e", 0.0015, 0.2097, 0.1102], ["Na", "4e", 0.2642, 0.6837, 0.1397], ["Be", "4e", 0.499, 0.6582, 0.412], ["Si", "4e", 0.278, 0.156, 0.3419], ["O", "4e", 0.0605, 0.2354, 0.3756], ["O", "4e", 0.3143, 0.6635, 0.8787], ["O", "4e", 0.3174, 0.207, 0.1807], ["O", "4e", 0.4385, 0.168, 0.9254]], "relaxed_in": "r²SCAN", "starting_structure": "a calculated one from the Materials Project"}, "values": {"host_band_gap_eV": 9.28, "stable_charges": [2, 1, 0], "further_charges_may_be_stable": true, "transition_levels": [{"charges": "+2/+1", "above_valence_band_eV": 4.93, "below_conduction_band_eV": 4.35}, {"charges": "+1/0", "above_valence_band_eV": 5.01, "below_conduction_band_eV": 4.27}]}, "ground_state": {"method": "r²SCAN", "program": "our DFT code", "energy_above_hull_meV_per_atom": 0, "magnetic_order": "none"}, "notes_on_the_results": {"notes": ["Charges from +2 to 0 were calculated, in a supercell of 128 atoms whose images lie 12.1 Å apart. There, at one mean-value k-point, away from Γ, VASP relaxed eight defect structures with PBEsol, and then, with r²SCAN, the best at each charge that the defect held. A relaxation stops, often at its first step in the second functional, once it is predicted to gain under 4 meV more in the first or 8 meV in the second, and that gain is counted. One that runs out of steps may have up to 50 meV left. The size correction (after Kumagai and Oba) uses a static permittivity of 4.8 to 7.7 by axis. Of three sites it is on the one that is lowest at a charge of +2, by 0.87 and 0.87 eV in PBEsol. Its other charges were started only there, and on another site its levels may differ. Of the four sites that O has, only three were calculated.", "VASP then ran DD-RSH-CAM on three of the defect's structures and on the perfect cell, with the atoms held. Those are the states that were stable in r²SCAN or might become so, and the hybrid hasn't tested any other charge. The valence-band top is the perfect cell's highest level, moved by r²SCAN's step from its k-point to the true top, and the gap of 9.3 eV is DD-RSH-CAM's by our DFT code. DD-RSH-CAM's share of exact exchange falls from 100% at short range to 40% at long range, which is the inverse of the crystal's electronic permittivity, and is half way between at 0.3 Å.", "As the Fermi level rises through the gap, the defect's charge goes from +2 to +1, then 0. (+2/+1) lies 4.93 eV above the valence-band top and 4.35 eV below the conduction-band bottom. (+1/0) lies 5.01 eV above the valence-band top and 4.27 eV below the conduction-band bottom. No negative state was found to be stable in the gap.", "Counting from the valence-band top, the study from r²SCAN's energies, in HSE06's gap of 6.5 eV, has (+2/+1) at 2.77 eV; (+1/0) at 3.07 eV. That puts (+2/+1) 3.76 eV and (+1/0) 3.46 eV below HSE06's conduction-band bottom.", "At a charge of +2, one Si atom nearby moves 1.0 Å away from the site, and then has 4 O at 1.60 to 1.80 Å. At a charge of +1, with one unpaired electron and 43% of the atoms' spin on one Si, its nearest Si (at first 1.61 Å away) moves about 0.1 Å outwards. At a charge of 0, its nearest Si (at first 1.61 Å away) moves about 0.15 Å inwards.", "At a charge of 0, DD-RSH-CAM leaves a force of 1.0 eV/Å, net of any in the perfect cell, on an atom, so that state might gain up to some tenths of an eV by relaxing.", "No run was made at a negative charge, since the search stops where PBEsol shows no level of the defect's own for more electrons, so such a state isn't ruled out.", "The charge +1 is stable by only 0.04 eV, which is within this method's error, so it may not be stable at all. In our tests on nine oxides of Zn, Cd or main-group metals, DD-RSH-CAM's gap was always wider than the measured one, by 0.7 eV on average. So this gap may be too wide, and levels may lie nearer one edge or both than is given."]}, "run_times": {"this_property": ["Our DFT code, r²SCAN DFPT permittivity and Born charges with their ground state (32 atoms, 32 k-points, further k-points of its own for the field's response): 25 s on 4 vCPUs (AMD EPYC 9R45).", "Our DFT code, RPA@r²SCAN dielectric matrix at one q-point with its ground state (32 atoms, 2 k-points, 1,432 empty bands, 150 eV screening cutoff): 49 s on 16 vCPUs (AMD EPYC).", "Our DFT code, DD-RSH-CAM single point (32 atoms, 18 k-points): 34 s on 16 vCPUs (AMD EPYC 9R45).", "Our DFT code, DD-RSH-CAM's screened stand-in single point with band energies (32 atoms, 18 k-points, bands at 1 k-point): 1.7 min on 16 vCPUs (Intel Xeon).", "Our DFT code, r²SCAN single point (32 atoms, 32 k-points): 15 s on 4 vCPUs (Intel Xeon 6975P-C).", "Our DFT code, HSE06 single point with band energies (32 atoms, 18 k-points, bands at 1 k-point): 2.2 min on 16 vCPUs (Intel Xeon).", "Our DFT code, r²SCAN single point with band energies (32 atoms, 72 k-points, bands at 4 k-points): 41 s on 4 vCPUs (Intel Xeon Platinum 8488C).", "Our DFT code, r²SCAN DFPT Γ-point phonons, permittivity and Born charges with their ground state (32 atoms, 32 k-points, further k-points of its own for the field's response): 40 s on 16 vCPUs (AMD EPYC).", "pydefect, finite-size charge corrections, 10 runs: 2 to 3 s each on 4 vCPUs, summing to 22 s.", "Its runs, timed or not, include those on the perfect crystal, and the semilocal search for the defect's structures."]}}